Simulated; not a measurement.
{"formula": "RhIrPd2", "space_group": "R3m", "property": "relaxed structure and formation energy", "method": {"name": "r²SCAN", "program": "dft", "known_error": "On alloys and other crystals with few anions or none in our tests, it missed measured formation enthalpies by 0.05 eV per atom and volumes by 1.5% on average. Its competing phases and elements may have used any of our builds. Put on one zero, their energies agreed within 0.13 meV per atom in nine of ten, but about one magnetic run in fifty ended in another state."}, "notes": ["A learned potential took the relaxation's first steps, and DFT finished it. No distortion of lower symmetry was looked for, except any that an order of spins or orbitals brings, so the crystal may be unstable against one.", "The values with spin–orbit coupling rest on a further run, with no atom moved. All the others leave it out.", "The hull is built from a list of measured and predicted phases of these elements, in the same method. Most of those were relaxed by a learned potential and then loosely by DFT, which in a few left the potential's cell as it was.", "In our tests the cohesive energies of 22 transition metals missed by 0.4 eV per atom on average, and a compound carries its elements' errors in proportion.", "The states at the Fermi level are averaged over about 0.1 eV.", "A label such as Pd1 counts that element's sites, in the structure's order.", "The formation energy is relative to fcc Rh, fcc Ir and fcc Pd (ferromagnetic in r²SCAN, unlike the real metal; the moments lower that metal by about 10 meV per Pd atom).", "Our list of phases has no other structure of this formula, so none was compared."], "structure": {"cell": {"a": 2.731, "c": 26.796}, "sites": [["Rh", "3a", 0, 0, 0], ["Ir", "3a", 0, 0, 0.254], ["Pd", "3a", 0, 0, 0.4177], ["Pd", "3a", 0, 0, 0.8364]], "relaxed_in": "r²SCAN", "before_relaxation": {"source": "a calculated one from the Alexandria database", "space_group": "R3m", "cell": {"a": 2.756, "c": 27.065}, "sites": [["Rh", "3a", 0, 0, 0], ["Ir", "3a", 0, 0, 0.2537], ["Pd", "3a", 0, 0, 0.4178], ["Pd", "3a", 0, 0, 0.8365]]}}, "values": {"formation_energy_eV_per_atom": 0.062, "energy_above_hull_meV_per_atom": 76, "cohesive_energy_eV_per_atom": 5.13, "band_gap_eV": 0.0, "states_at_fermi_level_per_eV_per_atom": 1.19, "unenhanced_sommerfeld_coefficient_mJ_per_K2_per_mol_of_atoms": 2.81, "density_g_per_cm3": 14.62, "volume_Å3_per_atom": 14.42, "magnetic_order": "none", "formation_energy_with_spin_orbit_eV_per_atom": 0.053, "band_gap_with_spin_orbit_eV": 0.0, "states_at_fermi_level_with_spin_orbit_per_eV_per_atom": 1.23, "dimensions_of_bonding": 3, "is_polar": true, "nearest_neighbours_Å": {"Rh–Ir": 2.65, "Pd–Pd": 2.73}, "neighbours": {"Rh": "3 Ir at 2.65 Å, 6 Rh at 2.73 Å and 3 Pd at 2.76 Å [anticuboctahedron]", "Ir": "3 Rh at 2.65 Å, 6 Ir at 2.73 Å and 3 Pd at 2.75 Å [anticuboctahedron]", "Pd1": "9 Pd (6 at 2.73 and 3 at 2.78 Å) and 3 Rh at 2.76 Å [cuboctahedron]", "Pd2": "9 Pd (6 at 2.73 and 3 at 2.78 Å) and 3 Ir at 2.75 Å [cuboctahedron]"}, "lowest_mixture_of_other_formulas": [{"formula": "Pd", "share_of_atoms": 0.5}, {"formula": "Rh4Ir5", "space_group": "I4/mmm", "share_of_atoms": 0.375, "formation_energy_eV_per_atom": -0.028, "structure_is_from": "OQMD"}, {"formula": "Rh2Ir", "space_group": "Immm", "share_of_atoms": 0.125, "formation_energy_eV_per_atom": -0.025, "structure_is_from": "Alexandria"}], "energy_above_that_mixture_meV_per_atom": 76}, "notes_on_the_results": {"notes": ["No lower state came from starting with parallel or opposed spins."]}, "run_times": {"relaxation_and_ground_state": ["The learned potential PET-MAD, first guess at the structure, which DFT may not use (4 atoms): 15 s on 4 vCPUs (AMD EPYC).", "r²SCAN single point, 15 runs: from 12 s (4 atoms, 722 k-points, light settings) to 62 s (8 atoms, 361 k-points, spin-polarised, light settings) on 4 vCPUs (Intel Xeon), summing to 6.3 min.", "r²SCAN single point, 2 runs (8 atoms, 392 k-points, spin-polarised, light settings): 19 to 28 s each on 16 vCPUs (Intel Xeon).", "r²SCAN relaxation (4 atoms, 784 k-points, 5 steps): 26 s on 4 vCPUs (Intel Xeon).", "r²SCAN relaxation (4 atoms, 3,456 k-points, 5 steps): 27 s on 16 vCPUs (Intel Xeon).", "r²SCAN single point with band energies (4 atoms, 784 k-points, bands at 338 k-points): 45 s on 4 vCPUs (Intel Xeon).", "r²SCAN single point with density of states (4 atoms, 2,646 k-points): 62 s on 4 vCPUs (Intel Xeon).", "r²SCAN+SOC single point with density of states (4 atoms, 2,646 k-points): 63 s on 16 vCPUs (Intel Xeon).", "Together these used 72 vCPU-minutes."]}}